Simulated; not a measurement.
{"formula": "Cu3Au2Ga", "space_group": "Cmmm", "property": "Bader charges", "method": {"name": "r²SCAN, with Bader's analysis of the density", "program": "our DFT code", "known_error": "In our tests on over 100 crystals, our DFT code's and VASP's mean charges of an element differed by 0.01 e in the median, and by about 0.3 e at most, in perchlorates, where our DFT code's match a calculation with all the electrons."}, "notes": ["Sites are numbered by element in the order of the structure's list, and are given only where an element's atoms differ by 0.05 e or more.", "A Bader charge is not an oxidation state: in a salt it's usually smaller, and in an alloy it also counts how the atoms share the space.", "Our own script averages the atoms' charges, and gives any maximum of the density on a bond between two like atoms of a non-metal or metalloid to those atoms.", "Electrons between the atoms, as in an electride, count as an atom's unless the density has a maximum there.", "The values leave out spin–orbit coupling."], "structure": {"cell": {"a": 4.08, "b": 12.332, "c": 6.723}, "sites": [["Cu", "4k", 0, 0, 0.2518], ["Cu", "8n", 0, 0.3251, 0.2676], ["Au", "2b", 0.5, 0, 0], ["Au", "2c", 0.5, 0, 0.5], ["Au", "4i", 0, 0.1659, 0], ["Ga", "4j", 0, 0.1591, 0.5]], "relaxed_in": "r²SCAN", "starting_structure": "a calculated one from the Alexandria database"}, "values": {"mean_charges_e": {"Cu": 0.2, "Au": -0.45, "Ga": 0.31}, "charges_of_unlike_sites_e": {"Cu1": 0.25, "Cu2": 0.17, "Au1": -0.35, "Au2": -0.65, "Au3": -0.39}, "mean_basin_volumes_Å3": {"Cu": 11.5, "Au": 18.4, "Ga": 13.3}}, "ground_state": {"method": "r²SCAN", "program": "our DFT code", "energy_above_hull_meV_per_atom": 35, "magnetic_order": "none"}, "notes_on_the_results": {"notes": ["The remaining notes are on the crystal's structure and ground state.", "The crystal's relaxation began in space group C2/m with 12 atoms in the primitive cell, and ended within 0.03 Å of the higher symmetry of space group Cmmm."]}, "run_times": {"this_property": ["Our DFT code, r²SCAN single point with Bader charges (12 atoms, 480 k-points): 77 s on 4 vCPUs (Intel Xeon)."]}}